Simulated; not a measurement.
{"material": "amorphous Ti₆₇Nb₂₅Si₈ oxide", "nominal_atomic_percent": {"Nb": 8.0, "O": 68.0, "Si": 2.56, "Ti": 21.44}, "how_its_cells_were_made": "The learned potential PET-MAD-S 1.6 cooled 6 melts of about 100 atoms (starting temperature 3200 to 3700 K) at 70 to 81 K/ps, with its pressure corrected to DFT's, to 45% of their starting temperature, and then to 300 K in a few ps. VASP, in r²SCAN+rVV10 without spin, then relaxed each glass's atoms and volume at 0 K. Springs kept the hot anions from pairing. So fast a quench leaves more disorder than a real glass has, and the composition may really crystallise or unmix.", "cell": "Number 6 of 6. One cell's values scatter about the glass's.", "atoms_in_the_cell": {"Nb": 8, "O": 68, "Si": 2, "Ti": 22}, "structure": {"method": "A learned potential's quench, last relaxed in r²SCAN+rVV10 by our DFT code.", "cubic_cell_side_angstrom": 10.618, "positions_angstrom": {"Nb": [[7.56, 7.34, 4.6], [9.21, 1.51, 4.06], [0.78, 3.88, 2.13], [6.01, 4.64, 10.33], [9.5, 4.95, 10.04], [2.14, 1.04, 0.13], [4.33, 3.67, 2.2], [9.09, 1.19, 9.78]], "O": [[8.72, 9.81, 0.13], [0.17, 0.85, 10.35], [4.2, 7.89, 0.82], [7.91, 5.54, 3.88], [2.37, 2.18, 5.71], [2.78, 4.73, 1.67], [5.17, 10.56, 10.06], [4.22, 3.15, 7.41], [9.32, 4.45, 8.04], [1.66, 7.63, 8.2], [5.76, 0.75, 7.49], [6.32, 5.87, 5.9], [1.52, 8.41, 5.66], [3.14, 6.58, 3.92], [3.27, 4.67, 5.67], [7.81, 2.76, 3.94], [1.42, 4.12, 3.87], [7.21, 8.63, 3.02], [6.92, 8.76, 5.82], [5.33, 6.49, 9.82], [7.67, 5.13, 0.2], [5.1, 4.34, 3.95], [0.54, 5.65, 9.5], [0.44, 5.86, 5.72], [5.71, 6.92, 3.8], [6.98, 8.5, 8.75], [4.11, 8.15, 5.54], [7.54, 1.25, 0.4], [8.63, 6.69, 6.22], [5.48, 0.24, 4.65], [9.43, 8.0, 4.35], [10.29, 2.49, 2.88], [3.78, 6.44, 7.19], [10.32, 8.09, 9.95], [6.01, 3.33, 1.37], [10.27, 5.09, 1.3], [3.01, 1.33, 9.12], [5.83, 2.72, 5.72], [10.05, 3.12, 5.79], [3.33, 10.23, 6.84], [2.87, 0.2, 1.74], [7.84, 2.31, 8.22], [8.24, 0.73, 5.78], [8.67, 0.23, 2.88], [5.06, 5.49, 1.4], [9.43, 3.12, 10.23], [2.77, 10.39, 4.3], [3.56, 4.8, 9.66], [1.4, 2.68, 0.87], [2.02, 7.17, 0.23], [7.78, 3.86, 6.41], [1.58, 4.15, 7.51], [9.72, 8.71, 7.22], [8.55, 6.53, 8.91], [6.36, 4.72, 8.34], [0.04, 0.51, 5.14], [5.72, 2.79, 9.58], [3.9, 2.23, 3.52], [2.01, 9.75, 10.37], [4.17, 8.83, 8.58], [3.9, 2.24, 0.88], [5.79, 0.41, 2.0], [6.56, 8.6, 0.78], [1.61, 8.47, 2.61], [1.0, 10.54, 7.37], [4.21, 9.0, 2.94], [10.06, 1.81, 7.9], [8.68, 10.46, 8.42]], "Si": [[0.98, 7.22, 9.59], [9.11, 3.02, 7.22]], "Ti": [[8.84, 8.6, 8.98], [10.37, 7.56, 5.8], [5.63, 1.48, 0.38], [7.59, 10.1, 1.51], [3.06, 8.23, 7.16], [4.23, 0.15, 8.36], [5.58, 8.33, 9.8], [4.31, 0.34, 3.26], [4.04, 3.04, 5.36], [1.02, 4.18, 5.7], [6.61, 10.52, 5.99], [3.54, 6.05, 0.36], [2.64, 8.32, 4.13], [6.94, 4.22, 4.65], [4.41, 6.31, 5.25], [1.89, 0.44, 5.78], [6.2, 2.9, 7.59], [9.94, 0.06, 6.94], [7.82, 5.62, 7.43], [5.57, 7.93, 2.31], [3.23, 4.67, 7.78], [2.66, 8.96, 1.25]]}}, "density": {"method": "The volume that VASP's r²SCAN+rVV10 gave after the learned potential's quench.", "known_error": "It was 4% from the measured density (root mean square) in 45 oxide glasses and dense films.", "g_per_cm3": 4.08}, "thermal_conductivity": {"method": "Calculated by the harmonic theory of Allen and Feldman, in r²SCAN+rVV10 without spin, by our plane-wave PAW DFT code. That relaxed the cell's atoms again at its volume, to 0.003 eV/Å, and found its force constants by perturbation theory, at 500 eV and Γ. They were interpolated to 4×4×4 wavevectors, with the long-ranged forces of the Born charges. A mode's diffusivity sums its couplings to the others by the heat flux, and we gave that sum's delta function a Gaussian's standard deviation of 1.3 meV, which is four spacings of the lower half of the modes. The modes have Bose–Einstein statistics, and the structure is frozen at every temperature. Anharmonicity, the long free paths of sound waves, any electrons' heat and a film's interfaces are left out.", "known_error": "It usually reads low, and it failed its check on films. For about 55 bulk oxide glasses at room temperature, it gave a median 0.8 of the measured value, and 0.65 to 1.1 for eight in ten. About a quarter of those were measured as diffusivities, which we multiplied by our own heat capacities. For 19 oxide and nitride films the median was 0.8 too, but that range was 0.5 to 1.6, and it predicted the changes between one laboratory's films no better than assuming none. In–Zn and In–Ga–Zn oxides read 0.45 to 0.75, and no oxide of Hf or Zr could be checked. Other temperatures are nearly unchecked, and the cold values can be much lower still, as Si₃N₄'s was at 100 K.", "at_300_k_w_per_m_k": 1.03, "along_x_y_and_z_at_300_k_w_per_m_k": [1.03, 1.05, 1.01], "by_temperature_w_per_m_k": {"100 K": 0.46, "150 K": 0.677, "200 K": 0.836, "250 K": 0.95, "300 K": 1.03, "400 K": 1.14, "500 K": 1.2, "600 K": 1.24}}, "dielectric_response": {"method": "Perturbation theory in r²SCAN+rVV10 by our DFT code, on a shifted 2×2×2 mesh, with the ions' part from the harmonic modes at Γ. One soft mode can dominate that part in a cell.", "known_error": "These weren't themselves checked against measurements. In 356 oxide cells both constants were a median 2% above those of a method in VASP, whose static constant erred by about 25% against measured oxides. That one was 1.6 to 1.8 times too high for five of nine films with much La or Zr, and only 0.4 to 0.6 of the four highest measured constants, those of Nb₂O₅, SrTa₂O₆, LaLuO₃ and a bismuth borate.", "electronic_dielectric_constant": 5.2, "static_dielectric_constant": 25.7, "mean_born_charges_e": {"Nb": 6.45, "O": -2.55, "Si": 4.23, "Ti": 5.15}}, "run_times": ["r²SCAN+rVV10 relaxation, perturbation theory with a field and Allen–Feldman sums in our DFT code (100 atoms): 513 s on 16 vCPUs (AMD EPYC)."]}